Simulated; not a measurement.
{"what": "The least recoil energy that knocks HfF off a surface, as in sputtering and in the ion step of plasma atomic layer etching", "surface": "amorphous HfO₂ with 6.7 OH per nm², then modified (OH replaced by F: 8 in the cell, or 6.7 per nm²)", "kick": "It's given to the group HfF, led by its Hf, with ligands that it shared with its neighbours, along the outward normal. All its atoms get the same velocity, whereas a real collision usually hits one. Of a recoil of the Hf alone, only 90% would be the motion of the group as a whole, so its threshold could be quite different.", "series": "Other records change the material, its ending, the modifier, its coverage, the kicked atoms or the angle.", "method": "Born–Oppenheimer molecular dynamics in plane-wave PAW DFT, with r²SCAN in VASP, a cutoff of 400 eV and no dipole correction. It has Γ alone, Gaussian smearing of 0.08 eV, whose free energy it follows, and the PAW files F, H, Hf_pv and O.", "search": "The kicked atoms are given one common velocity, and the rest start still, at 0 K. Velocity Verlet moves them on VASP's forces, with no thermostat and a time step that keeps each move under about 0.1 Å. As bonds stretch, the electrons are solved again from spin-polarised starts, and a lower state is taken. A trial near the threshold then goes back to about where that state became the lower. The energy that it still gains is added to the outward motion of the kicked atoms and their ligands. A trial ends once the leading atom has turned back, or has come clear, with whatever it carries, by 2.5 Å more than the covalent radii's sum and at least 4 Å, or by 0.8 Å less once it's over the whole slab and pulled by under 0.2 eV/Å. One that does neither in 1.6 ps or 700 steps, or that nears the slab's next image, counts as not leaving. One that is clear counts as leaving if it has energy to spare. That is its kinetic energy along the normal, less the binding that remains and the numerical drift of the total energy, of which a hot molecule, or one with atoms that weren't kicked, is charged only its rise's share. The binding comes from the slab and the fragment calculated apart, each neutral and as it stands. Kicks are tried until one that takes it off and one that doesn't lie within 6%. That assumes that a stronger kick never does less, which can fail where the atom runs into others or can take them with it. Where that seemed likely, a weaker kick was tried too.", "limits": "This is one site and one direction, and counts only the first flight. What leaves is taken to be neutral, and the electrons stay in their lowest state that was found. Their total spin is free to change, which a real flight may be too quick for, and would then cost more. There are no vibrations, which would spread the threshold, and no spin–orbit coupling, which would lower it for a heavy open-shell atom. It isn't the ion energy at which sputtering begins, since an ion passes on only part of its energy, and that has to be turned outwards.", "check_against_measurements": "Three thresholds in r²SCAN were checked against electron-beam damage. A threshold's largest part is the energy to free an atom, which was checked by 24 elements' cohesive energies, without zero-point or spin–orbit terms. In r²SCAN those are a mean of 0.36 eV (6%) off, and the differences between elements 0.51 eV (25%), of which 94% have the right sign. The three thresholds meet the marks that were set beforehand, and those differences miss theirs, of 20%. Neither check has a surface of this sort, so it's unchecked.", "slab": "Hf₂₈F₈H₆O₅₅, over 119 Å². The slab was cut from a glass that the learned potential PET-MAD-S 1.6 quenched from the melt, and that r²SCAN+rVV10 relaxed to zero stress. Its lower part is held, and carries three split water molecules. That potential placed the water, and annealed the slab, and r²SCAN+rVV10 then chose among several forms. Of the surface before its modification: This is one patch of 1.2 nm² of one glass, whose sites differ from each other and from other patches'. The modified layer is the lowest, in r²SCAN+rVV10 in our DFT code, of those that learned potentials proposed after 9,736 trial structures. A plasma leaves a layer that is less ordered, and often thicker. Its lattice is r²SCAN+rVV10's, from our DFT code. Its free atoms were relaxed in r²SCAN in VASP, to a largest force of 0.04 eV/Å.", "threshold_in_r²SCAN": {"eV": 25.3, "between_eV": [24.83, 25.7], "found": "as the middle of those two kicks, to within 1.7%", "the_Hf_leaves_just_above_it_as": "HfF₃O"}, "the_kicked_atoms": {"about": "In r²SCAN, before the kick. Bonds are judged by distance, up to 1.25 times the covalent radii's sum, but none is counted between a compound's cations, and only one for an H on a non-metal. Bader's charges scatter by about 0.1 e between like atoms.", "kicked_mass_Da": 197.5, "depth_of_the_Hf_under_the_highest_atom_Å": 3.49, "bonds_to_the_rest_Å": {"Hf–O": [2.0, 2.04, 2.17, 2.19], "Hf–F": [2.2, 2.3], "F–Hf": [2.11]}, "bonds_within_the_group_Å": {"Hf–F": [2.08]}, "in_the_way": "Going straight, a kicked Hf would pass 2.93 Å from Hf 63. They're 3.33 Å apart at rest, and their covalent radii sum to 3.50. So it probably has to squeeze past, and the threshold may not be a measure of its bonds alone.", "Bader_charges_e": {"the_kicked_Hf": 2.69, "the_whole_group": 1.96, "mean_of_the_atoms_that_hold_it": {"F": -0.73, "Hf": 2.71, "O": -1.3}}, "the_slab's_gap_on_these_k_points_eV": 4.32}, "frozen_removal_energy": {"about": "The energy to take the kicked atoms far away with every atom frozen, theirs and the slab's, as single points on the r²SCAN structure. The slab and the free atoms are each neutral, and each the lowest that a few starting spins led to. The other methods start from r²SCAN's electronic states, and only rVV10 has long-range dispersion. Nothing relaxes, so it's more than a desorption energy.", "eV": {"r²SCAN": 21.75, "r²SCAN+rVV10": 22.13, "PBEsol": 21.36, "RPBE": 18.91, "HSE06": 21.65}, "the_methods": "agree that it costs energy", "spread_eV": 3.22, "spread_%_of_r²SCAN's": 14.8, "moments_in_r²SCAN_μB": {"free HfF": 1, "the slab that is left": 3.0}}, "trials_in_r²SCAN": [{"kick_eV": 23.54, "outcome": "the Hf turned back", "after_fs": 486, "steps_calculated": 210, "highest_rise_of_the_group's_centre_Å": 6.97, "drift_of_the_total_energy_%_of_the_kick": 5.5}, {"kick_eV": 24.83, "outcome": "the Hf turned back", "after_fs": 496, "steps_calculated": 219, "highest_rise_of_the_group's_centre_Å": 7.76, "drift_of_the_total_energy_%_of_the_kick": 5.1}, {"kick_eV": 25.7, "outcome": "HfF₃O leaves", "after_fs": 311, "steps_calculated": 148, "highest_rise_of_the_group's_centre_Å": 7.63, "kinetic_energy_along_the_normal_eV": 2.68, "binding_that_remains_eV": 1.2, "spare_eV": 1.06, "gained_by_changes_of_spin_state_eV": 0.02, "drift_of_the_total_energy_%_of_the_kick": 2.9}, {"kick_eV": 28.06, "outcome": "HfF₃O leaves", "after_fs": 280, "steps_calculated": 144, "highest_rise_of_the_group's_centre_Å": 7.85, "binding_that_remains_eV": 1.33, "spare_eV": 3.22, "gained_by_changes_of_spin_state_eV": 0.01, "drift_of_the_total_energy_%_of_the_kick": 3.1}, {"kick_eV": 30.76, "outcome": "HfF₃O leaves", "after_fs": 250, "steps_calculated": 139, "highest_rise_of_the_group's_centre_Å": 7.82, "kinetic_energy_along_the_normal_eV": 7.28, "binding_that_remains_eV": 2.0, "spare_eV": 4.72, "gained_by_changes_of_spin_state_eV": 0.01, "drift_of_the_total_energy_%_of_the_kick": 2.9}], "the_slowest_flight_that_left": {"about": "In r²SCAN, after the kick of 25.7 eV. The rise, the kinetic energy and the pull are along the normal, for the centre of mass of the kicked atoms with any ligands that hung on them, less any that have broken away. Their moment is that within the PAW spheres, which hold only part of it.", "columns": ["fs", "rise_Å", "kinetic_energy_eV", "the_cell's_potential_energy_eV", "pull_back_eV_per_Å", "moment_μB"], "rows": [[10.27, 0.51, 23.55, 2.01, 7.23, 0.0], [21.75, 1.03, 19.22, 4.98, 8.52, 0.0], [34.23, 1.54, 15.13, 6.84, 7.2, 0.0], [47.89, 2.04, 12.62, 7.38, 1.95, 0.0], [61.44, 2.5, 11.08, 9.14, 6.44, 0.0], [78.47, 3.01, 7.54, 9.17, 5.63, 0.0], [98.5, 3.52, 6.21, 10.09, 0.88, 0.0], [118.93, 4.02, 5.99, 11.77, 0.43, 0.0], [139.96, 4.52, 5.65, 12.24, 0.72, 0.0], [161.51, 5.02, 5.37, 13.35, 0.48, 0.0], [185.34, 5.55, 4.55, 15.0, 2.42, 0.0], [208.08, 6.0, 3.57, 16.31, 1.52, 0.0], [237.01, 6.53, 3.17, 15.81, 3.12, 0.0], [269.33, 7.03, 2.16, 15.44, -0.65, 0.0], [302.95, 7.52, 1.84, 16.91, 1.06, 0.0]], "hardest_pull_eV_per_Å": 8.61, "at_a_rise_of_Å": 0.95, "as_HfF₃O_comes_clear": {"angle_from_the_normal_deg": 21, "kinetic_energy_of_its_sideways_motion_eV": 0.41, "kinetic_energy_of_its_rotation_and_vibration_eV": 1.74, "kinetic_energy_of_the_slab_eV": 4.54, "largest_move_of_an_atom_of_the_slab_Å": 2.67}}, "tests_of_the_method": {"The frozen removal energy in r²SCAN on a shifted 2×2 mesh": {"eV": 21.75, "difference_eV": 0.0, "difference_%": 0.0}}, "structure": {"about": "In Å, with atoms counted from 0.", "cell": [[11.045, 0.0, 0.0], [-0.301, 10.819, 0.0], [0.0, 0.0, 27.0]], "symbols": ["O", "O", "O", "Hf", "Hf", "O", "O", "O", "Hf", "O", "Hf", "Hf", "O", "O", "O", "O", "O", "Hf", "O", "Hf", "Hf", "O", "O", "O", "O", "O", "O", "Hf", "O", "O", "Hf", "O", "Hf", "Hf", "O", "Hf", "O", "O", "O", "Hf", "O", "H", "H", "O", "H", "H", "O", "H", "H", "O", "Hf", "O", "O", "O", "O", "O", "Hf", "Hf", "O", "O", "Hf", "O", "O", "Hf", "O", "O", "O", "O", "Hf", "O", "Hf", "O", "Hf", "O", "O", "O", "O", "Hf", "Hf", "Hf", "Hf", "O", "O", "O", "Hf", "O", "O", "Hf", "O", "F", "F", "F", "F", "F", "F", "F", "F"], "positions": [[4.261, 1.958, 4.916], [9.528, 8.735, 4.066], [10.165, 4.413, 4.75], [1.026, 4.792, 4.981], [-0.088, 9.996, 4.558], [4.146, 7.474, 2.655], [6.901, 8.256, 4.61], [1.971, 3.436, 3.627], [3.057, 7.979, 4.209], [5.046, 4.194, 6.951], [2.333, 1.742, 4.914], [5.618, 2.347, 6.356], [9.872, 0.572, 5.287], [7.57, 2.533, 5.751], [1.544, 9.102, 3.87], [0.983, 5.385, 6.872], [2.018, 6.307, 4.3], [8.725, 8.243, 5.782], [9.403, 6.454, 6.39], [8.717, 4.309, 6.109], [5.617, 9.168, 6.042], [10.53, 9.066, 6.431], [4.279, 2.08, 8.061], [5.564, 0.263, 6.567], [1.72, 0.124, 5.932], [3.958, 7.954, 6.117], [6.887, 7.56, 6.973], [8.797, 1.012, 6.78], [7.66, 9.826, 6.836], [9.74, 2.813, 7.216], [-0.152, 6.857, 7.828], [7.726, 4.499, 7.956], [0.732, 10.249, 7.7], [0.517, 3.438, 7.92], [1.548, 3.061, 6.13], [6.206, 5.764, 7.69], [1.466, 8.172, 7.661], [6.846, 1.814, 8.203], [5.192, 9.052, 8.168], [3.387, 7.977, 8.179], [6.962, 5.309, 5.578], [6.879, 6.044, 4.958], [6.892, 8.544, 3.691], [1.034, 0.885, 3.479], [0.503, 1.544, 3.021], [2.618, 3.776, 3.006], [4.565, 9.685, 4.312], [4.377, 10.627, 4.22], [3.936, 6.808, 2.0], [4.203, 6.122, 8.364], [4.117, 3.97, 8.887], [9.34, 8.107, 8.722], [10.046, 0.166, 8.223], [10.321, 5.041, 8.634], [5.953, 4.482, 9.737], [2.828, 10.212, 8.556], [5.167, 0.314, 8.62], [7.329, 8.74, 8.744], [1.03, 1.487, 8.36], [3.914, 2.91, 10.747], [7.561, 3.059, 9.532], [0.014, 3.142, 10.22], [0.304, 6.939, 9.972], [4.168, 5.135, 13.059], [6.681, 6.936, 9.401], [0.474, 9.853, 9.813], [4.488, 0.225, 10.586], [6.652, 10.527, 9.459], [10.85, 1.036, 10.013], [8.386, 4.327, 10.929], [10.236, 5.162, 10.618], [8.921, 1.67, 10.139], [2.337, 10.256, 10.636], [2.143, 4.015, 9.125], [6.62, 1.96, 10.96], [7.881, 8.942, 10.768], [2.853, 8.084, 10.148], [9.881, 8.529, 10.697], [7.097, 5.898, 11.015], [7.922, 0.174, 11.118], [4.931, 1.677, 11.947], [1.68, 1.256, 11.065], [9.631, 10.535, 11.385], [0.765, 5.079, 11.804], [1.922, 3.43, 11.099], [8.991, 6.693, 11.238], [3.169, 5.389, 11.235], [1.869, 6.945, 11.468], [5.827, 5.974, 12.466], [2.175, 9.085, 12.245], [5.255, 3.341, 13.138], [3.746, 0.671, 13.103], [6.595, 0.204, 12.667], [0.066, 7.921, 12.258], [2.703, 3.533, 13.038], [2.841, 6.756, 13.292], [4.176, 5.231, 14.954]], "held_atoms": [0, 1, 2, 3, 4, 5, 6, 7, 8, 9, 10, 11, 12, 13, 14, 15, 16, 17, 18, 19, 20, 21, 22, 23, 24, 25, 26, 27, 28, 29, 30, 31, 32, 33, 34, 35, 36, 37, 38, 39, 40, 41, 42, 43, 44, 45, 46, 47, 48], "kicked_atoms": [87, 95], "direction_of_the_kick": [0, 0, 1], "moves_of_over_0.2_Å_by_the_end_of_the_trial_at_25.7_eV": {"Hf 57": [-0.18, -0.16, 0.11], "O 59": [-0.22, 0.05, 0.68], "O 61": [-0.26, -0.03, -0.22], "O 62": [-0.25, -0.01, 0.09], "Hf 63": [0.8, 0.21, 1.71], "O 64": [0.03, -0.18, 0.17], "O 66": [0.02, 0.36, -0.09], "Hf 72": [0.06, 0.11, -0.18], "O 74": [-0.03, 0.19, 0.29], "O 76": [0.16, 0.4, 0.11], "Hf 77": [-0.15, -0.15, -0.11], "Hf 78": [-0.06, -0.08, 0.32], "Hf 80": [0.02, -0.02, 0.3], "O 83": [0.0, -0.29, -0.06], "Hf 84": [-0.11, -0.11, -0.2], "O 85": [0.04, 0.03, 0.3], "O 86": [-0.25, 0.38, 7.39], "Hf 87": [-0.13, 0.1, 7.65], "O 88": [0.39, -0.2, 0.66], "F 89": [0.23, -0.37, 7.06], "F 90": [-0.12, 0.1, 0.77], "F 91": [-0.26, -0.56, -0.62], "F 93": [0.53, -0.28, 5.46], "F 94": [0.33, 1.91, 1.83], "F 95": [-1.24, -1.26, 7.42], "F 96": [1.2, -0.69, 1.42]}}, "run_times": ["r²SCAN relaxation in VASP (97 atoms): 755 s on 16 vCPUs (AMD EPYC).", "single point in VASP (r²SCAN), 7 runs (92 to 97 atoms): 161 to 2,847 s each on 16 vCPUs (AMD EPYC).", "single points of a free atom or molecule in VASP, in several spin states (r²SCAN), 4 runs (2 to 5 atoms): 114 to 425 s each on 16 vCPUs (AMD EPYC, Intel Xeon).", "a leg of a r²SCAN trajectory in VASP, 26 runs (97 atoms): 515 to 5,985 s each on 16 vCPUs (AMD EPYC, Intel Xeon).", "single points in VASP (r²SCAN, r²SCAN+rVV10, PBEsol, RPBE), 2 runs (95 to 97 atoms): 381 to 5,477 s each on 16 vCPUs (AMD EPYC, Intel Xeon).", "single points of a free atom or molecule in VASP, in several spin states (r²SCAN, r²SCAN+rVV10, PBEsol, RPBE) (2 atoms): 206 s on 16 vCPUs (AMD EPYC).", "r²SCAN single point in VASP, with Bader's charges by critic2 (97 atoms): 172 s on 16 vCPUs (AMD EPYC).", "single points in VASP (r²SCAN, HSE06), 2 runs (95 to 97 atoms): 1,211 to 4,085 s each on 16 vCPUs (AMD EPYC, Intel Xeon).", "single points of a free atom or molecule in VASP, in several spin states (r²SCAN, HSE06) (2 atoms): 167 s on 16 vCPUs (AMD EPYC)."]}